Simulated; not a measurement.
{"title": "A matched pair for the selective deposition of Ru: RuO₄, with no inhibitor, on Ir(111) and on SiO₂", "precursor": "RuO₄ [ruthenium tetroxide]", "co-reactant": "H₂ [hydrogen]", "series": ["Selective deposition: RuO₄ [ruthenium tetroxide], with no inhibitor, on two surfaces. The first is each member in turn, and the second is amorphous SiO₂ with 4.1 OH per nm²", "Selective deposition: each precursor, with no inhibitor, on two surfaces. The first is bare Ir(111), and the second is amorphous SiO₂ with 4.1 OH per nm²"], "method": "Plane-wave PAW DFT, on periodic slabs. Learned potentials quenched any glass and proposed the poses and paths, and r²SCAN+rVV10 refined the lowest, so it gives the structures, bond lengths and charges. The other functionals' energies are single points on those structures, with hybrids only where the slab has a gap. A lower pose or path may exist, and only a few sorts of first reaction were searched.", "known_errors": "Such calculations failed our test of whether they predict a measured selectivity. A kinetic rule, which we fixed beforehand, turned their energies into a call of growth on one surface, on the other, or with no selectivity. It was right for 22 of 50 published cases (44%), where always saying “no selectivity” is right for 25. Of the 25 selective cases it got 6 and had 3 backwards, and it called 9 of the other 25 selective. Where all the functionals agreed it was right for 19 of 38. On 24 further cases it got 11, as does that same guess. This tests the slabs, the energies and that rule together, and says nothing of any one energy's accuracy. The simpler comparisons of rates that are given here weren't tested themselves, and neither they nor the methods' agreement should be read as a forecast of whether or where a film grows. Each surface is one small, ideal patch, which is taken to stay as it is. A rate is that of the most reactive site that was found, however scarce, so a face with few such sites can seem as reactive as one with many. Steps, grain boundaries, dirt, later reactions, the precursor's decomposition in the gas and the growth of nuclei are left out, so a ratio of first steps' rates isn't a film's selectivity. This method's transition states missed our check against measurements: r²SCAN+rVV10 put 18 of 19, mostly of small molecules on silicon and metals, lower against the gas than experiments do, and was off by 0.38 eV on average (76% of their mean size, or 3.7 decades in a rate at 250 °C), and rev-vdW-DF2 by 0.30 eV (59%). A second check judged r²SCAN+rVV10's mean errors by pass marks that we fixed beforehand. Its measurements are mostly of small molecules, and its desorptions mostly of weakly bound ones, near 200 K. The 55 free-energy barriers to desorption from metals were 22% off, mostly too high, which passes, but is no better than guessing one value for all (rev-vdW-DF2 was 30% off, mostly too low, and misses). Without Au and Ag r²SCAN+rVV10's error is 32%, which would miss. The 31 on bare oxides and graphite were 18% off, which passes (rev-vdW-DF2 was 29% off, and misses). The 20 prefactors of desorption were 1.5 decades off, mostly too high, which only just passes, but is no better than guessing one value for all. The 16 free-energy barriers to a first reaction on metals were 26% off, mostly too low, which misses (rev-vdW-DF2 was 26% off, mostly too low, and misses). The 14 free-energy barriers to a layer's decomposition on metals were 51% off, mostly too high, which misses, and is no better than guessing one value for all (rev-vdW-DF2 was 50% off, and misses). The worst was four times too high, in a perfect layer that left its fragments no free site, and 3 more layers gave no value. The 10 chances that a precursor reacts at a collision were 4.2 decades off, too high in 8, which misses, and is no better than guessing one value for all (rev-vdW-DF2 was 4.0 decades off, too high in 8, and misses). About half of those references are our estimates from the dose that saturates a face, whereas the calculation is for its best site. The 12 chances that H₂ or CH₄ reacts at a collision with a metal were 1.6 decades off, too high in 12, which passes (rev-vdW-DF2 was 1.0 decades off, too high in 10, and passes). The 43 full layers' densities were 27% off, which misses. On metals the outcome was right for 42 of 43 molecules that react on heating, and 18 of 27 that leave whole, which misses. Another 5 of its slowest cases hadn't ended. No rate was checked for a precursor of Mo, Ru or Hf, on a native oxide, or for any precursor on a layer. The SiO₂ slab isn't in its lowest form. The values here count from the slab as it was prepared, unless they say otherwise.", "definitions": "Energies are electronic ones, in eV, with no zero-point term. A binding energy, a top and a reaction energy count from the surface and the molecule apart, and are negative where they lie lower. A reaction's top is its highest saddle, or what stands in for one, and its products may lie higher still. Its barrier is that top above the whole molecule's bound state, as it's given. No barrier was searched between that state and the gas or a path's start, so the desorption barrier is taken as the binding's size. A reaction's values are those of the site where its path was followed, and its product may lie lower at another. A table of the fastest reaction's rates takes each method's own fastest at each temperature. A star marks what is bound to the surface, and ·H a molecule or ligand that has taken up a hydrogen.", "rates": {"about": "Rates are by transition-state theory, from each named method's energies on r²SCAN+rVV10's structures, with a value for each temperature. The spread is the range of the methods' logarithms. rev-vdW-DF2 and optB88-vdW are close kin, so their agreement shows little. Gases are ideal, with their translation, rigid rotation, symmetry number and spin. Calculated vibrations are r²SCAN+rVV10's harmonic ones, of the whole molecule and of the surface's light atoms that it engages. A small imaginary one counts as real, and any under 50 cm⁻¹ is raised to that. Every site is taken to cover 0.2 nm², to match the calculated one, to ignore its neighbours and to trap each molecule that strikes it while it's empty. Desorption follows from that by detailed balance. “At once” marks a constant over kT/h, about 10¹³ s⁻¹, where this theory fails and no spread is given. A reaction's rate is how fast an unreacted site is converted for good, if that were its only reaction. A product can fall back until its by-product leaves, or until a further step uses it up, which is assumed to take a second. Only the time that a site spends unreacted is counted, so a rate can exceed that step's. A reaction with no barrier, whose product lies below the bound molecule, is taken straight from the gas, with no wait as that molecule, so its rate is an upper limit. An H atom that splits off an arriving molecule on a metal is assumed not to return. The rate includes the wait for a molecule, so it can't exceed the collisions, and methods that all reach that limit may still differ on the barrier. Tunnelling, other conformers and a weakly bound molecule's free gliding are left out, so the spread isn't the whole error. These are single steps on an ideal face, and not rates of growth.", "celsius": [150, 250, 350], "pressures_Pa": {"precursor": 10, "co-reactant": 100}}, "surfaces": {"Ir(111)": {"is": "bare Ir(111)", "work_function_eV": {"r²SCAN+rVV10": 5.63}}, "SiO₂": {"is": "amorphous SiO₂ with 4.1 OH per nm²", "note": "This is one patch of 1.5 nm² of one glass, whose sites differ from each other and from other patches'. It has strained small rings, and hollows about 5 Å deep.", "slab's_band_edges_from_the_vacuum_eV": {"r²SCAN+rVV10": {"highest_filled": -8.15, "lowest_empty": -1.93}, "HSE06-D3(BJ)": {"highest_filled": -9.09, "lowest_empty": -1.75}}}}, "precursor_on_the_clean_surfaces": {"Ir(111)": {"cell": "1.02 nm², 64 atoms before the gas, 3×3 k-points and 570 eV", "doubts": ["Some of these results are doubtful; see the notes after them."], "whole_molecule": {"held_by": "3 bonds between its O and the face's Ir and 2 bonds between its Ru and the face's Ir", "shortest_distances_Å": {"its O to the face's Ir": 1.89, "its Ru to the face's Ir": 2.56}, "its_most_stretched_bond": "Ru–O, by 14%", "bader_charge_of_the_bound_molecule_e": -1.19, "binding_energy_eV": {"r²SCAN+rVV10": -3.4, "rev-vdW-DF2": -2.81, "optB88-vdW": -2.84, "spread": "0.59 eV (17%)"}, "vibrations": "calculated", "desorption": {"log10_prefactor_per_second_at_250_C": 17.5, "log10_rate_constant_per_second": {"r²SCAN+rVV10": [-22.1, -14.5, -9.4], "rev-vdW-DF2": [-15.1, -8.9, -4.7], "optB88-vdW": [-15.4, -9.1, -4.9], "spread": [7.0, 5.6, 4.7]}}}, "fastest_reaction_by_r²SCAN+rVV10_at_250_C": {"equation": "RuO₄ → RuO₃* + O*", "doubts": ["Some of these results are doubtful; see the notes after them."], "sort": "scission of its Ru–O bond", "bader_charge_of_the_gas's_atoms_at_its_end_e": -1.4, "vibrations": "calculated", "notes_on_the_results": {"doubts": ["No barrier was found on the path to its product, so its rate is an upper limit.", "Its path starts from a shallow minimum 0.29 eV above the bound molecule in r²SCAN+rVV10, so a molecule that has settled needs at least that much."]}}, "log10_rate_of_the_fastest_reaction_per_site_per_second": {"r²SCAN+rVV10": [4.3, 4.3, 4.2], "rev-vdW-DF2": [4.3, 4.3, 4.2], "optB88-vdW": [4.3, 4.3, 4.2], "spread": [0.0, 0.0, 0.0]}, "notes_on_the_results": {"doubts": ["The search for poses also met a reacted state (RuO₄ → RuO₃* + O*) at about -3.7 eV in r²SCAN+rVV10, below the bound molecule and every product on the surface that is given. No path to it is given, so the molecule may be held more firmly than these values and rates suggest."]}}, "SiO₂": {"cell": "1.45 nm², 101 atoms before the gas, 1×1 k-points and 540 eV", "whole_molecule": {"held_by": "no bond or hydrogen bond, going by distances", "shortest_distances_Å": {"its Ru to the face's O": 3.24}, "bader_charge_of_the_bound_molecule_e": -0.02, "binding_energy_eV": {"r²SCAN+rVV10": -0.64, "rev-vdW-DF2": -0.49, "optB88-vdW": -0.7, "HSE06-D3(BJ)": -0.7, "ωB97M-V": -0.62, "spread": "0.21 eV (33%)"}, "vibrations": "calculated", "desorption": {"log10_prefactor_per_second_at_250_C": 15.2, "log10_rate_constant_per_second": {"r²SCAN+rVV10": [8.9, 10.1, 10.9], "rev-vdW-DF2": [10.6, 11.5, 12.1], "optB88-vdW": [8.2, 9.5, 10.4], "HSE06-D3(BJ)": [8.2, 9.6, 10.5], "ωB97M-V": [9.1, 10.3, 11.1], "spread": [2.4, 2.0, 1.7]}}}, "fastest_reaction_by_r²SCAN+rVV10_at_250_C": {"equation": "O–H* + RuO₄ → O–RuO₃(OH)*", "doubts": ["Some of these results are doubtful; see the notes after them."], "sort": "addition of the face's O–H to its oxo ligand", "lengths_at_its_top_Å": {"O–H, parting": 1.39, "H–O, forming": 1.07, "Ru–O, forming": 2.22}, "bader_charge_of_the_gas's_atoms_at_its_end_e": -0.1, "barrier_eV": {"r²SCAN+rVV10": 1.28, "rev-vdW-DF2": 1.2, "optB88-vdW": 1.24, "HSE06-D3(BJ)": 1.5, "ωB97M-V": 1.59, "spread": "0.39 eV (30%)"}, "top_eV": {"r²SCAN+rVV10": 0.64, "rev-vdW-DF2": 0.71, "optB88-vdW": 0.53, "HSE06-D3(BJ)": 0.81, "ωB97M-V": 0.97, "spread": "0.44 eV (69%)"}, "vibrations": "calculated", "log10_prefactor_per_second_at_250_C": 11.0, "notes_on_the_results": {"doubts": ["By r²SCAN+rVV10 at 250 °C its product mostly falls back, so its rate rests on the assumed further step, and would be higher if that is quicker."]}}, "log10_rate_of_the_fastest_reaction_per_site_per_second": {"r²SCAN+rVV10": [-19.1, -17.8, -16.9], "rev-vdW-DF2": [-20.4, -18.8, -17.7], "optB88-vdW": [-17.9, -16.8, -16.0], "HSE06-D3(BJ)": [-20.7, -19.1, -17.9], "ωB97M-V": [-21.1, -19.4, -18.2], "spread": [3.2, 2.6, 2.2]}}}, "co_reactant_on_the_clean_surface": {"Ir(111)": {"cell": "1.02 nm², 64 atoms before the gas, 3×3 k-points and 570 eV", "whole_molecule": {"held_by": "no bond or hydrogen bond, going by distances", "shortest_distances_Å": {"its H to the face's Ir": 3.02}, "bader_charge_of_the_bound_molecule_e": -0.01, "binding_energy_eV": {"r²SCAN+rVV10": -0.05, "rev-vdW-DF2": -0.04, "optB88-vdW": -0.05, "spread": "0.01 eV"}, "vibrations": "calculated", "desorption": {"log10_prefactor_per_second_at_250_C": 11.0, "log10_rate_constant_per_second": {"r²SCAN+rVV10": [11.4, 11.3, 11.3], "rev-vdW-DF2": [11.6, 11.5, 11.4], "optB88-vdW": [11.4, 11.3, 11.3], "spread": [0.2, 0.2, 0.1]}}}, "fastest_reaction_by_r²SCAN+rVV10_at_250_C": {"equation": "H₂ → H* + H*", "doubts": ["Some of these results are doubtful; see the notes after them."], "sort": "scission of its H–H bond", "bader_charge_of_the_gas's_atoms_at_its_end_e": -0.11, "vibrations": "calculated", "notes_on_the_results": {"doubts": ["No barrier was found on the path to its product. By r²SCAN+rVV10 at 250 °C its H could return within a second, so its rate holds only if that H is carried off."]}}, "log10_rate_of_the_fastest_reaction_per_site_per_second": {"r²SCAN+rVV10": [6.3, 6.2, 6.2], "rev-vdW-DF2": [6.3, 6.2, 6.2], "optB88-vdW": [6.3, 6.2, 6.2], "spread": [0.0, 0.0, 0.0]}}}, "comparison": {"about": "These are calculated steps on ideal slabs, and no forecast of whether or where a film grows, even where the methods agree. A rule that we built on such steps called 22 of 50 published cases of selective deposition rightly (44%), where always saying “no selectivity” gets 25. What follows comes from the same states as the rates above. The precursor's uptake is how often an empty site gains it for at least a second. Where the bound molecule stays that long, every collision is assumed to count, less any that a calculated saddle before that state turns back. Otherwise it's the collisions times the chance of its likeliest reaction that leaves its central atom there. It has a range where a product can fall back or carry that atom off, or where the whole molecule, if it ignored its neighbours, would fill most sites but leaves within a second, as the further step that uses that state up takes a second or no time. Where r²SCAN+rVV10 has a by-product leave within that second, its calculated exit is the further step, and gives no range.", "log10_of_the_precursor's_uptake_on_Ir(111)_over_that_on_SiO₂": {"r²SCAN+rVV10": ["11.3 to 23.4", "10.0 to 22.0", "9.1 to 21.1"], "rev-vdW-DF2": ["12.2 to 24.7", "10.7 to 23.1", "9.6 to 21.9"], "optB88-vdW": ["10.1 to 22.2", "9.0 to 21.1", "8.2 to 20.3"], "spread": [2.5, 2.0, 1.6]}, "at_250_C": "By r²SCAN+rVV10, on Ir(111) the precursor binds by 3.4 eV and stays, and is assumed to be taken up at every collision, which is an upper limit, as any barrier on its way in is left out. On SiO₂ the precursor is taken up by reacting (O–H* + RuO₄ → O–RuO₃(OH)*), at under 10^-10 s⁻¹, or at about 10^-6 s⁻¹ if that product, which can fall back, is used up at once. Its calculated uptake is at least tenfold faster on Ir(111) by all 3 methods."}, "run_times": {"about": "Measured hours of all the calculations that this pair draws on, most of which other records share. A card is a GPU.", "programs": ["dft", "dft", "PET-MAD-S 1.6.0", "simple-dftd3 1.7"], "r²SCAN+rVV10": {"core_hours": 218.86}, "rev-vdW-DF2": {"core_hours": 22.93}, "optB88-vdW": {"core_hours": 13.32}, "HSE06-D3(BJ)": {"core_hours": 0.04, "card_hours": 0.03}, "ωB97M-V": {"core_hours": 0.08, "card_hours": 0.05}, "searches, and other runs": {"core_hours": 59.62, "card_hours": 0.03}}}